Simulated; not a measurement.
{"formula": "HfNbMn", "space_group": "I4mm", "property": "optical response and colour of a metal", "method": {"name": "r²SCAN", "program": "dft", "known_error": "In our tests on 21 metals, its reflectance near 633 nm missed the measured one by 4 percentage points in the median, but by 19 to 28 in copper, TiN and AuAl₂, and in an earlier test by 38 in VN."}, "notes": ["The spectrum is that of independent particles, without local fields or spin–orbit coupling. The free electrons' damping isn't calculated, but taken as 0.1 eV. The transitions between bands are smeared by 0.1 eV, and their lifetimes, which would smooth peaks and dips, are left out.", "A reflectance is a flat surface's at normal incidence, and the colour is that of its mirror reflection in daylight. They and ε are means over polarisations. The film is free-standing and has that mean ε, and the sunlight is AM1.5G. The sphere is far smaller than the wavelength, and a value for a range is a mean over photon energy.", "The lowest plasmon is taken as the first energy at which ε₁ rises through zero with an ε₂ under 2, or under 5 if that zero is sharp. The strongest peak of energy loss can lie far higher. Over 8 eV ε₁ often grazes zero, so the plasmon can be many eV wide, and another zero could have counted. Its energy hasn't been tested against measurement."], "structure": {"cell": {"a": 3.135, "c": 10.085}, "sites": [["Hf", "2a", 0, 0, 0], ["Nb", "2a", 0, 0, 0.3021], ["Mn", "2a", 0, 0, 0.6631]], "relaxed_in": "r²SCAN", "starting_structure": "a calculated one from the Alexandria database"}, "values": {"unscreened_plasma_energy_of_free_electrons_eV": 4.98, "least_unscreened_plasma_energy_over_polarisations_eV": 3.96, "polarisation_of_plasmon_and_onset": "across c", "lowest_plasmon_eV": 10.28, "interband_onset_eV": null, "reflectance_percent": {"450 nm": 62, "550 nm": 57, "633 nm": 58, "650 nm": 58}, "permittivity_at_633_nm": {"ε1": 7.8, "ε2": 32}, "interband_ε2": {"0.5 eV": 50, "0.75 eV": 35, "1 eV": 21, "1.25 eV": 21, "1.5 eV": 27, "2 eV": 32, "3 eV": 25, "5 eV": 12}, "colour_CIELAB": {"L*": 81, "a*": 1, "b*": -3, "C*": 3}, "sunlight_absorbed_by_an_opaque_piece_percent": 40, "daylight_through_a_10_nm_film_percent": 13, "width_of_hyperbolic_range_eV": 0.0, "absorption_of_a_small_sphere_in_water_um2_per_um3": {"400 to 700 nm": 8.4, "700 to 1350 nm": 4.3}, "mean_interband_ε2_from_800_to_2500_nm": 28}, "ground_state": {"method": "r²SCAN", "program": "dft", "energy_above_hull_meV_per_atom": 140, "magnetic_order": "none"}, "notes_on_the_results": {"notes": ["The free electrons' plasma energy is 4.98 eV (5.4 across c and 4.0 along c). The plasmon is given for light polarised across c, where the crystal conducts best. That polarisation's ε₁ first rises through zero at 1.06 eV, but with an ε₂ of 19 that is too damped to count as a plasmon. The lowest zero that is sharp, or has little loss, is the plasmon at 10.28 eV.", "Up to 8 eV, the mean ε₂ of the transitions between bands has a local peak of 34 at 1.8 eV. For light polarised across c, the ε₂ of the transitions between bands is already over 1 at 0.3 eV, the lowest energy that is looked at, so no onset is given. A clear window, in which it stays under 1 just above the plasmon, is looked for only where the plasmon lies under 5 eV.", "At 633 nm, depending on the polarisation, it reflects 59% across c and 56% along c, a contrast of 3 points.", "Between 0.5 and 5 eV, a small sphere of it in water absorbs with its most prominent peak at 1.08 eV, where its cross-section for each volume is 5.3 μm² per μm³ and ε is 1.6 + 19i for the polarisation that absorbs most. By 5 eV that cross-section has risen further, to 45. The sphere's plasmon needs ε₁ near −3.5 and a small ε₂.", "From 2.52 eV to 2.63 eV, ε₁ is negative for one polarisation and positive for another. But to count as hyperbolic it has to be larger in size than ε₂ in both, and no such range is 0.05 eV wide. Within that stretch it comes nearest at 2.58 eV, where ε is −2.7 + 33i across c and 2.8 + 35i along c."]}, "run_times": {"this_property": ["r²SCAN single point with independent-particle optics (3 atoms, 1,200 k-points, 300-point k-mesh for the optics, 59 bands, k·p interpolation between the k-points): 45 s on 4 vCPUs (Intel Xeon)."]}}